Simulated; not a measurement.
{"formula": "RbK2CoO4", "space_group": "I-42m", "property": "effective masses", "method": {"name": "r²SCAN+U without spin–orbit coupling or phonons, as the bare bands' conductivity masses, averaged over each edge's carriers at 300 K", "program": "The DFT code and BoltzTraP2 26.3.1"}, "notes": ["A carrier's mass is the harmonic mean over directions.", "The distance to the next band is the least at one k-point, among the states within 0.1 eV of the edge.", "The moments are held in their order, which a real crystal may have lost at 300 K. Another order, even of nearly the same energy, can halve or double a heavy mass.", "Values are capped at 50 mₑ. A heavier mass is only rough, and the interpolation's noise can make it far too light.", "The magnetic cell is 4 times as large as the crystal's primitive cell. That folds the bands, so the next band can be the same one, brought from another wavevector.", "These masses can depend strongly on the U, and with the same U two codes differed by a quarter in one of our tests. Real carriers in such a crystal may hop as small polarons, which are left out.", "The remaining notes are on the crystal's structure and ground state.", "In our tests on oxides, the gap in r²SCAN with a U missed measured ones by 0.5 eV on average, and was about as often too wide as too narrow.", "r²SCAN+U can choose the wrong magnetic order, or give one to a crystal that really has none."], "caution": "Some of these results are doubtful; see the notes after them.", "structure": {"cell": {"a": 6.367, "c": 7.318}, "sites": [["Rb", "2a", 0, 0, 0], ["K", "4d", 0, 0.5, 0.25], ["Co", "2b", 0, 0, 0.5], ["O", "8i", 0.1725, 0.1725, 0.3949]], "relaxed_in": "r²SCAN+U (U = 2.3 eV on Co)", "starting_structure": "a calculated one from the Alexandria database"}, "values": {"electron_mass_mₑ": 27, "electron_masses_by_direction_mₑ": {"in the ab plane": 32, "along c": 21}, "electron_density_of_states_mass_mₑ": 9.8, "effective_density_of_conduction_states_at_300_K_per_cm3": 7.7e+20, "distance_to_the_next_conduction_band_of_its_spin_eV": 0.0, "hole_mass_mₑ": "over 50", "hole_masses_by_direction_mₑ": {"in the ab plane": "over 50", "along c": "over 50"}, "hole_density_of_states_mass_mₑ": 35, "effective_density_of_valence_states_at_300_K_per_cm3": 5.2e+21, "distance_to_the_next_valence_band_of_its_spin_eV": 0.0}, "ground_state": {"method": "r²SCAN+U", "program": "dft", "energy_above_hull_meV_per_atom": 88, "magnetic_order": "antiferromagnetic"}, "notes_on_the_results": {"notes": ["Holes: 62 mₑ in the ab plane and 350 along c, with a harmonic mean of 85. Their density-of-states mass, with all bands and valleys, is 35.0 mₑ. At the edge's own wavevector, the next band of its spin lies 0.02 eV lower. Among the states within 0.1 eV of the edge, that vertical distance falls to zero.", "The gap of these bands, 1.35 eV, is well under HSE06's, 2.38, but HSE06 can overstate the gaps of such compounds, so either may be the nearer."], "on_the_method": {"known_error": "We have no test on magnets or on bands as narrow as its electrons' and holes', whose masses depend strongly on the functional and the U, and whose real carriers often hop as small polarons."}}, "run_times": {"this_property": ["r²SCAN+U single point with band energies, 5 runs (32 atoms, 75 k-points, spin-polarised): from 24 s (bands at 1 k-point) to 9.4 min (bands at 320 k-points) on 16 vCPUs (Intel Xeon), summing to 22 min.", "BoltzTraP2, band interpolation and Boltzmann transport (32 atoms, 28 bands, 57 irreducible k-points): 6 s on 4 vCPUs (Intel Xeon).", "Together these used 5.8 vCPU-hours."]}}